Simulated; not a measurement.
{"formula": "Rb3H3P2O8", "space_group": "C2/m", "property": "phonon spectrum", "method": {"name": "harmonic phonons by finite displacements in r²SCAN", "program": "Our DFT code for the forces and phonopy 4.13 for the interpolation, with our own scripts for the force constants and sums", "known_error": "In our tests of r²SCAN, 11 of 136 crystals with a measured structure had an imaginary mode, and in 7 crystals whose lowest mode was at 20i to 73i cm⁻¹, VASP's lay within 9 cm⁻¹ of it."}, "notes": ["The force constants are from frozen waves at 6 distinct wavevectors, on a superlattice that is at least 12 Å across.", "The LO–TO splitting is from Born charges and ε∞ found by perturbation theory in our DFT code with r²SCAN.", "The optical frequencies at Γ are without the shift of the longitudinal modes.", "The zone's boundary is listed only where a wave doubles the cell.", "The dispersion's lines are in the reciprocal axes of the conventional cell, and run from Γ up to the wave that doubles the primitive cell. A point with * is interpolated, which is least sure for the lowest branches, and can make a real mode imaginary. At ζ = 0 the longitudinal modes have their shift for that direction.", "A negative frequency is an imaginary one.", "Wavevectors q are in the reciprocal axes of the conventional cell.", "The remaining notes are on the crystal's structure and ground state.", "The gap in r²SCAN is typically 20 to 30% too narrow, by our tests."], "caution": "Some of these results are doubtful; see the notes after them.", "structure": {"cell": {"a": 10.696, "b": 6.048, "c": 7.448, "beta": 108.81}, "sites": [["Rb", "2a", 0, 0, 0], ["Rb", "4i", 0.2361, 0, 0.6398], ["H", "2b", 0, 0.5, 0], ["H", "4h", 0, 0.2888, 0.5], ["P", "4i", 0.4022, 0, 0.2383], ["O", "4i", 0.2683, 0, 0.2642], ["O", "4i", 0.3952, 0, 0.0273], ["O", "8j", 0.0155, 0.291, 0.668]], "relaxed_in": "r²SCAN", "starting_structure": "a calculated one from the Open Quantum Materials Database"}, "values": {"has_imaginary_modes": true, "most_imaginary_frequency_cm-1": -874, "most_imaginary_at": "q = (1, 0, 1/2)", "highest_frequency_cm-1": 1508, "optical_frequencies_at_gamma_cm-1": [-869, -835, 64, 67, 71, 75, 81, 86, 89, 94, 102, 111, 113, 120, 132, 138, 149, 264, 273, 390, 398, 404, 474, 493, 496, 565, 568, 648, 660, 685, 878, 938, 955, 1000, 1071, 1099, 1142, 1150, 1229, 1260, 1321, 1349, 1439, 1499, 1504], "highest_longitudinal_frequency_at_gamma_cm-1": 1508, "frequencies_at_zone_boundary_cm-1": {"q = (1, 0, 1/2)": [-874, -142, 38, 46, 55, 58, 65, 67, 86, 89, 93, 93, 100, 101, 109, 133, 144, 148, 149, 251, 279, 296, 319, 384, 439, 484, 493, 494, 566, 587, 663, 664, 670, 769, 905, 921, 1000, 1094, 1109, 1124, 1226, 1231, 1292, 1321, 1356, 1439, 1492, 1505], "q = (0, 0, 1/2)": [-872, -145, 30, 39, 42, 54, 63, 73, 80, 86, 88, 92, 100, 102, 111, 117, 124, 139, 148, 253, 275, 301, 333, 387, 468, 489, 496, 532, 562, 605, 658, 664, 666, 900, 921, 1001, 1017, 1094, 1096, 1115, 1206, 1231, 1313, 1321, 1439, 1439, 1492, 1505], "q = (1, 0, 0)": [-871, -840, 31, 33, 55, 57, 69, 74, 75, 75, 88, 97, 97, 104, 114, 120, 131, 138, 145, 151, 267, 269, 392, 402, 402, 478, 496, 512, 566, 567, 646, 662, 687, 877, 936, 1000, 1023, 1071, 1096, 1166, 1180, 1229, 1299, 1321, 1363, 1439, 1500, 1504], "q = (1/2, 1/2, 0)": [-854, -848, 40, 55, 55, 65, 68, 69, 71, 74, 89, 102, 104, 105, 116, 116, 132, 137, 138, 162, 264, 274, 392, 398, 403, 475, 492, 504, 566, 571, 645, 668, 683, 867, 935, 964, 1036, 1062, 1120, 1141, 1156, 1238, 1255, 1326, 1344, 1459, 1490, 1501], "q = (1/2, 1/2, 1/2)": [-847, -228, -30, 56, 62, 64, 66, 68, 72, 77, 84, 87, 97, 111, 115, 130, 140, 146, 152, 166, 279, 300, 316, 391, 429, 483, 490, 510, 566, 599, 614, 665, 666, 770, 900, 921, 1020, 1097, 1100, 1139, 1208, 1228, 1244, 1326, 1344, 1459, 1489, 1496]}, "dispersion_cm-1": {"(ζ, 0, 0)": {"ζ = 0": [-869, -823, 0, 0, 0, 64, 67, 71, 75, 84, 86, 89, 94, 102, 111, 120, 125, 132, 149, 156, 264, 273, 390, 398, 404, 474, 493, 516, 568, 568, 648, 660, 685, 881, 938, 1000, 1071, 1097, 1099, 1150, 1183, 1229, 1273, 1321, 1379, 1439, 1499, 1504], "ζ = 1/2*": [-870, -832, 19, 28, 47, 61, 64, 69, 74, 78, 83, 88, 98, 111, 111, 119, 127, 137, 149, 150, 264, 271, 391, 398, 407, 477, 495, 514, 567, 568, 647, 661, 686, 879, 937, 1000, 1056, 1072, 1098, 1162, 1181, 1229, 1287, 1321, 1371, 1439, 1500, 1504], "ζ = 1": [-871, -840, 31, 33, 55, 57, 69, 74, 75, 75, 88, 97, 97, 104, 114, 120, 131, 138, 145, 151, 267, 269, 392, 402, 402, 478, 496, 512, 566, 567, 646, 662, 687, 877, 936, 1000, 1023, 1071, 1096, 1166, 1180, 1229, 1299, 1321, 1363, 1439, 1500, 1504]}, "(0, ζ, 0)": {"ζ = 0": [-869, -835, 0, 0, 0, 64, 67, 72, 75, 81, 86, 89, 102, 111, 113, 115, 132, 138, 149, 149, 264, 273, 390, 398, 404, 474, 496, 501, 565, 568, 648, 671, 685, 878, 938, 955, 1040, 1071, 1099, 1142, 1150, 1235, 1260, 1321, 1349, 1449, 1499, 1504], "ζ = 1/2*": [-858, -846, 26, 54, 63, 65, 70, 76, 77, 78, 84, 87, 104, 112, 118, 124, 127, 137, 139, 162, 265, 275, 392, 398, 402, 474, 498, 502, 559, 573, 645, 670, 684, 865, 935, 964, 1029, 1064, 1120, 1136, 1156, 1238, 1255, 1326, 1344, 1459, 1490, 1501], "ζ = 1": [-871, -840, 31, 33, 55, 57, 69, 74, 75, 75, 88, 97, 97, 104, 114, 120, 131, 138, 145, 151, 267, 269, 392, 402, 402, 478, 496, 512, 566, 567, 646, 662, 687, 877, 936, 1000, 1023, 1071, 1096, 1166, 1180, 1229, 1299, 1321, 1363, 1439, 1500, 1504]}, "(0, 0, ζ)": {"ζ = 0": [-869, -224, 0, 0, 0, 64, 71, 71, 75, 82, 86, 89, 94, 102, 113, 120, 132, 136, 149, 264, 273, 331, 390, 404, 429, 474, 493, 499, 568, 608, 648, 660, 685, 892, 938, 1000, 1045, 1071, 1099, 1150, 1151, 1229, 1321, 1330, 1439, 1443, 1499, 1508], "ζ = 1/4*": [-870, -192, 17, 19, 54, 54, 66, 71, 77, 80, 85, 89, 93, 106, 108, 119, 129, 141, 149, 269, 274, 309, 354, 389, 465, 483, 494, 513, 565, 606, 652, 662, 678, 895, 931, 1000, 1029, 1085, 1097, 1125, 1185, 1230, 1321, 1323, 1439, 1441, 1496, 1506], "ζ = 1/2": [-872, -145, 30, 39, 42, 54, 63, 73, 80, 86, 88, 92, 100, 102, 111, 117, 124, 139, 148, 253, 275, 301, 333, 387, 468, 489, 496, 532, 562, 605, 658, 664, 666, 900, 921, 1001, 1017, 1094, 1096, 1115, 1206, 1231, 1313, 1321, 1439, 1439, 1492, 1505]}}, "density_of_states": {"bin_width_cm-1": 100, "percent_of_modes": [22, 15, 4, 4, 6, 6, 6, 0, 2, 4, 5, 5, 5, 4, 5, 2], "percent_imaginary": 4.2}, "mean_frequency_cm-1": null, "zero_point_energy_meV_per_atom": null, "vibrational_entropy_J_per_K_mol_atoms": null, "isochoric_heat_capacity_J_per_K_mol_atoms": null}, "ground_state": {"method": "r²SCAN", "program": "our DFT code", "energy_above_hull_meV_per_atom": 0, "magnetic_order": "none"}, "notes_on_the_results": {"notes": ["There are imaginary modes at 6 of the 6 wavevectors that were calculated. The lowest calculated mode is 874i cm⁻¹ at q = (1, 0, 1/2). It has 76% of its kinetic energy on H and 15% on P. H moves furthest. So the crystal would distort at 0 K, unless zero-point motion prevents it. Heat can make such a structure stable, which harmonic phonons can't show.", "The sums over the modes don't count as values, since they need every mode to be real. With every imaginary mode, which is 4.2% of all, taken as a real one of the same size, the sums over the zone give a mean frequency of 570 cm⁻¹, a zero-point energy of 106.0 meV per atom, and at 298 K an entropy of 20.9 and a heat capacity of 14.9 J/(K·mol of atoms). The lowest gap in the spectrum runs from 532 to 546 cm⁻¹."]}, "run_times": {"this_property": ["Our DFT code, r²SCAN single point, 35 runs (16 atoms, 4×4×4 k-mesh): 15 to 38 s each on 4 vCPUs (Intel Xeon), summing to 16 min.", "Our DFT code, r²SCAN single point, 98 runs (32 atoms, 32 k-points): 5 to 27 s each on 16 vCPUs, summing to 23 min.", "Our DFT code, r²SCAN DFPT permittivity and Born charges with their ground state (16 atoms, 45 k-points, further k-points of its own for the field's response): 9 s on 16 vCPUs (Intel Xeon).", "phonopy, phonon spectrum and thermal properties from given force constants (16 atoms): 24 s on 4 vCPUs (Intel Xeon).", "phonopy, phonon density of states from given force constants (16 atoms): 10 s on 4 vCPUs (Intel Xeon).", "phonopy, phonon dispersion from given force constants (16 atoms): 2 s on 4 vCPUs (Intel Xeon).", "Together these used 7.3 vCPU-hours."]}}